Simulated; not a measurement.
{"formula": "Cs4HgAs2", "space_group": "R-3m", "property": "band gap", "method": {"name": "HSE06, without phonons or spin–orbit coupling, but for the values that name the coupling", "program": "dft", "known_error": "In our tests on 150 semiconductors to which it gave 1 to 4 eV, HSE06 missed the measured gap by 0.3 eV on average, and was up to about 1 eV too narrow in ionic ones."}, "notes": ["The change that spin–orbit coupling makes to the gap is from HSE06 made self-consistent with it.", "Coordinates of k are in the reciprocal axes of the conventional cell."], "values": {"band_gap_eV": 1.31, "gap_type": "indirect", "valence_top_at": "zone-boundary point k = (0.5, 0, 0.5)", "conduction_bottom_at": "Γ", "least_direct_gap_eV": 1.62, "least_direct_gap_at": "Γ", "band_gap_with_spin_orbit_eV": 1.3, "least_direct_gap_with_spin_orbit_eV": 1.53}, "structure": {"cell": {"a": 6.223, "c": 29.002}, "sites": [["Cs", "6c", 0, 0, 0.2076], ["Cs", "6c", 0, 0, 0.3796], ["Hg", "3a", 0, 0, 0], ["As", "6c", 0, 0, 0.0857]], "relaxed_in": "r²SCAN+rVV10", "starting_structure": "a calculated one, made by putting other elements into a structure from the Materials Project or the Crystallography Open Database and relaxing it with the learned potential PET-OMat"}, "ground_state": {"method": "r²SCAN+rVV10", "program": "dft", "energy_above_hull_meV_per_atom": 0, "band_gap_eV": 0.9, "band_gap_with_spin_orbit_eV": 0.89, "magnetic_order": "none"}, "run_times": {"this_property": ["HSE06 single point with band energies, 2 runs (7 atoms): 16 s (16 k-points, bands at 1 k-point) and 25 s (49 k-points, bands at 2 k-points) on 16 vCPUs (Intel Xeon).", "HSE06+SOC single point with band energies (7 atoms, 16 k-points, bands at 1 k-point): 55 s on 16 vCPUs (Intel Xeon).", "Together these used 26 vCPU-minutes."]}}